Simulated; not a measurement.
{"property": "adsorption energy", "adsorbate": "PMe3", "adsorbate_name": "trimethylphosphine", "adsorbate_formula": "C3H9P", "surface": "bare Cu(111)", "series": ["Adsorption of compounds of P on bare Cu(111), changing the ligands", "Adsorption of the compounds MMe3 on bare Cu(111), changing the central atom M", "Adsorption of PMe3 on the metals, nitrides and oxides that meet in selective deposition, changing the surface"], "definition": "The energy of the slab with one adsorbate, less those of the relaxed clean slab and the free adsorbate, so that a negative one means binding. It has no zero-point, thermal or spin–orbit term.", "method": "Plane-wave PAW DFT, with a dipole correction and Gaussian smearing of 0.2 eV, extrapolated to none. r²SCAN+rVV10 relaxed the slabs at a cutoff of 570 eV with a shifted 2×2 mesh, and their energies are single points with a shifted 4×4 mesh. rev-vdW-DF2 and vdW-DF2 each relaxed the lowest structure and its references again, with no search of its own (so a looser form may be lower in it) and with the slab scaled to its own lattice, at 510 eV (570 for vdW-DF2). The free adsorbate is in a box, at Γ with 0.01 eV of smearing, relaxed from a conformer that the learned potential OrbMol chose. The DFT code's cutoffs are the middle of a smooth edge, and its single points have its search for lower electronic states. The slab's runs have no spin.", "slab": "The slab was cut from the bulk crystal, with 4 atomic layers. The lowest 2 are held at the bulk's places. Its cell has 64 Cu, and one adsorbate on one side, which is 1.14 per nm².", "search": "The learned potential PET-MAD with D3 and another learned potential proposed poses from 240 starts and 48 further moves. DFT took a few steps in 5 trials, and went on to relax 2. The search was for the whole molecule, and didn't look for its reactions, whose products may lie much lower. Starts were put in contact, so a barrier may lie between the gas and a structure here.", "known_errors": "Against 16 measured energies of NH₃ and small organic molecules on Cu, Ag, Au and Pt, r²SCAN+rVV10 failed our check. It missed them by 0.22 eV on average (31% of their mean), always binding too strongly, and changes between like cases by 0.22 eV (42%). The other methods' errors in the energies were 11% in rev-vdW-DF2, 34% in vdW-DF2 and 55% in RPBE (4 cases). None of those adsorbates had P. Against the RPA on its own structures, on Cu, Ru, Mo and TiN, r²SCAN+rVV10 bound molecules more strongly by 0.42 eV on average (44%, in 38 cases), and atoms and radicals by 0.45 eV (12%, in 17). rev-vdW-DF2 did so by 21% and 13%. In 70 random cases, two searches that were at least as thorough as this one differed by over 0.05 eV in five (by up to 1.2 eV, or about 50%), and in a sixth only one of them found a minimum with the molecule whole. So a lower structure is missed in a few per cent or more. In 25 cases, 1.3 to 2 times the area moved the energy by 0.02 eV on average (1%), and 0.19 at most. On ten metallic faces two more held layers moved CO's and O's energies by 0.06 eV on average (2%), and by 0.13 at most.", "adsorption_energy_eV": {"r²SCAN+rVV10": -1.76, "rev-vdW-DF2": -1.47, "vdW-DF2": -0.99}, "agreement": "The 3 functionals agree on the sign. They span 0.77 eV, or 44% of r²SCAN+rVV10's value.", "log10_of_the_desorption_rate_per_s": {"about": "Only an estimate, which takes the binding energy for the barrier. Its prefactor of 1e16 per second is assumed, and could be off by two or three powers of ten. Each 0.1 eV of error in the energy is about another, and r²SCAN+rVV10 mostly binds too strongly, so the true rate is probably higher, and may lie outside the range. A reaction may come first.", "150 °C": {"r²SCAN+rVV10": -5, "range_over_the_functionals": [-5, 4]}, "300 °C": {"r²SCAN+rVV10": 1, "range_over_the_functionals": [1, 7]}}, "in_r²SCAN+rVV10": {"geometry": {"about": "A bond here is a distance within 0.4 Å of the sum of two covalent radii, or 0.3 Å with H.", "binding": "Its P is bonded to 1 Cu of the surface.", "bonds_to_the_surface": {"adsorbate P (which had bonds to 3 C) to surface Cu": {"ang": [2.23], "bond_index_ICOBI": [0.36]}}, "height_of_its_lowest_P_over_the_outermost_Cu_ang": 2.36, "its_most_changed_bonds_free_and_adsorbed_ang": {"P–C": [[1.842, 1.825], [1.842, 1.825], [1.842, 1.825]]}, "angles_free_and_adsorbed_deg": {"at its bonded P": [[99.0, 99.0, 99.0], [102.1, 102.1, 102.2]]}, "largest_move_in_the_slab_but_for_H_ang": {"Cu": 0.14}, "shortest_distance_to_its_periodic_images_ang": 5.4}, "parts_of_the_energy_eV": {"straining_the_slab": 0.05, "straining_the_adsorbate": 0.05, "between_its_periodic_images_without_the_slab": 0.0, "joining_the_two_in_those_shapes": -1.86}, "rVV10's_term_within_the_whole_eV": -0.45, "bader_charges_e": {"net_on_the_adsorbate's_atoms": 0.21, "at_its_closest_bonds_before_and_after": {"adsorbate P (which had bonds to 3 C)": [1.6, 1.78], "surface Cu": [-0.03, 0.01]}}, "dipole_of_the_free_adsorbate_debye": 1.3, "work_function_clean_and_covered_eV": [4.93, 3.53], "d_band_centre_of_the_clean_site_from_the_fermi_level_eV": {"Cu": -2.6}, "structure": {"about": "In Å, from the slab's nearest atom, with z along the outward normal.", "cell_ang": [[10.07, 0.0, 0.0], [-5.035, 8.721, 0.0], [0.0, 0.0, 27.0]], "adsorbate": ["P -0.01 0.00 2.23", "C 0.11 -1.63 3.03", "H 0.10 -1.52 4.12", "H -0.73 -2.25 2.71", "H 1.03 -2.13 2.72", "C -1.48 0.72 3.03", "H -1.39 0.68 4.12", "H -2.37 0.17 2.71", "H -1.60 1.76 2.71", "C 1.35 0.92 3.03", "H 1.26 0.86 4.12", "H 1.32 1.97 2.71", "H 2.31 0.50 2.72"], "nearest_atoms_of_the_slab": ["Cu 0.00 0.00 0.00", "Cu -2.54 -0.01 -0.15", "Cu 1.26 2.20 -0.16", "Cu 1.27 -2.20 -0.16", "Cu -1.27 2.20 -0.15", "Cu -1.28 -2.20 -0.16", "Cu 2.54 0.00 -0.15", "Cu -3.78 2.18 -0.14", "Cu 0.00 -4.36 -0.14", "Cu 3.78 2.18 -0.14"]}}, "as_the_other_functionals_relaxed_it": {"rev-vdW-DF2": {"lattice_longer_by_percent": 1.3, "bond_from_its_P_to_Cu_ang": 2.26}, "vdW-DF2": {"lattice_longer_by_percent": 5.4, "bond_from_its_P_to_Cu_ang": 2.35}}, "orbital_levels_from_the_vacuum_eV": {"about": "An empty level within 1.2 eV of the vacuum is left out.", "r²SCAN+rVV10": {"free_adsorbate": {"highest_filled": -5.41}}}, "runs_below": "They are those on the slab with its adsorbate, and any that ran out of memory. The references' had like inputs, and are left out with their warnings. The first steps were stopped after six on purpose, which the DFT code can call a failure.", "run_times": ["relaxations with a learned potential, and not DFT (77 atoms): 16 s on one shared H100.", "search for poses with the learned potential PET-MAD-S 1.6.0 and D3 (77 atoms): 832 s on 16 vCPUs (AMD EPYC).", "r²SCAN+rVV10 first steps from several poses in the DFT code, 2 runs (77 atoms): 287 to 905 s each on 8 vCPUs (AMD EPYC).", "r²SCAN+rVV10 relaxation, 2 runs (77 atoms): 112 to 217 s each on 8 vCPUs (AMD EPYC).", "r²SCAN+rVV10 single point (77 atoms): 551 s on 16 vCPUs (AMD EPYC).", "rev-vdW-DF2 relaxation (77 atoms): 137 s on 8 vCPUs (AMD EPYC).", "rev-vdW-DF2 single point (77 atoms): 89 s on 16 vCPUs (AMD EPYC).", "vdW-DF2 relaxation (77 atoms): 566 s on 8 vCPUs (AMD EPYC).", "vdW-DF2 single point (77 atoms): 119 s on 16 vCPUs (AMD EPYC)."]}